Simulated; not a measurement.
{"formula": "Hf6In5Sb", "space_group": "Cmmm", "property": "Mössbauer parameters", "of": {"nucleus": "121Sb"}, "method": {"name": "r²SCAN", "program": "dft", "known_error": "In our tests its isomer shifts missed 16 measured ones by 0.5 mm/s on average, and its quadrupole couplings missed 83 measured ones of various elements, three of them Sb's, by 10% in the median."}, "notes": ["The parameters are for atoms at rest. Velocities are for the γ ray of 37.13 keV. The coupling is eQVzz, for the ground level's tabulated quadrupole moment Q of −543 mb (Stone, IAEA, INDC(NDS)-0833, 2021).", "The isomer shift is against InSb, from the density at the nucleus by a straight line that is fitted to the measured shifts of 16 sites. In our tests that line put InSb itself at +0.47 mm/s, and not at zero. How well it ranks similar crystals hasn't been tested.", "Spin–orbit coupling is left out, which can move the gradients at and beside Hf, In and Sb. In our tests it moved some heavy elements' by next to nothing, and Bi's in Bi₂Se₃ by over half."], "values": {"sites": {"Sb": {"isomer_shift_mm_per_s": 1.05, "quadrupole_coupling_mm_per_s": 6.07, "Vzz_1e21_V_per_m2": -13.9, "asymmetry": 0.37, "Vzz_axis": "along c"}}}, "structure": {"cell": {"a": 4.397, "b": 13.315, "c": 8.791}, "sites": [["Hf", "4k", 0, 0, 0.256], ["Hf", "8n", 0, 0.3341, 0.2495], ["In", "2b", 0.5, 0, 0], ["In", "4i", 0, 0.1659, 0], ["In", "4j", 0, 0.1734, 0.5], ["Sb", "2c", 0.5, 0, 0.5]], "relaxed_in": "r²SCAN", "starting_structure": "a calculated one from the Alexandria database"}, "ground_state": {"method": "r²SCAN", "program": "dft", "energy_above_hull_meV_per_atom": 84, "magnetic_order": "none"}, "notes_on_the_results": {"notes": ["By Löwdin's projections, Sb's valence shell holds 1.45 s and 3.39 p electrons, of which the p orbital along the axis of Vzz holds 1.23 electrons, and the two across it 1.08 each on average. These counts move charge from anions to cations, so they compare only between sites with like neighbours, and to about 0.03 electron. In our tests an imbalance of under 0.2 electron followed the gradient poorly. In a few test crystals an s electron was worth about −19 mm/s of shift, and a p electron +1."]}, "run_times": {"this_property": ["r²SCAN single point with electric field gradients, 2 runs (12 atoms): 23 s (400 k-points) and 39 s (750 k-points) on 16 vCPUs (Intel Xeon).", "r²SCAN single point (12 atoms, 400 k-points): 12 s on 16 vCPUs (AMD EPYC).", "Together these used 20 vCPU-minutes."]}}